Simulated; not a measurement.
{"formula": "C7H13EuN2O12", "space_group": "P-1", "property": "magnetic ordering temperature, exchange couplings and magnons", "method": {"name": "r²SCAN+U (U = 5.4 eV on Eu) linear response, with a classical Monte Carlo", "program": "The DFT code and UppASD 6.0.2", "known_error": "Our tests had too few crystals with such spins to give its error."}, "notes": ["These values belong to the calculated collinear order, which may well not be the real one, and another order would have others.", "The spins are turned slightly, with all the electrons free to relax, and the energy is mapped on E = −Σ J e·e over pairs of unit vectors, so a positive J favours parallel spins.", "The response is on a k-mesh of 8 points, with 1412 empty bands and a smearing of 0.05 eV.", "The Curie–Weiss temperature is much rougher than an ordering temperature, and can have the wrong sign where couplings compete.", "With the same couplings, quantum spins S would have mean-field and Curie–Weiss temperatures (S + 1)/S times as large as these classical ones.", "The model leaves out the spins' dipolar energy, which matters where they order at a few kelvin.", "With a U the couplings and magnons may still be too strong. Classical spins order too low, which can hide that in the temperature.", "An element's sites are numbered as they come in the structure.", "The remaining notes are on the crystal's structure and ground state.", "r²SCAN puts Eu's filled 4f levels too high, which narrows the gap of a compound of divalent Eu or closes it, and its volume can be 5% too small. It also binds trivalent Eu too weakly, by about 0.6 eV for each Eu atom beyond its usual error, in our test against measurement.", "Beside the open 4f shell of trivalent Ce, Eu or Yb, the gap in r²SCAN+rVV10 usually opens at the 4f levels, and was 4 to 8 times too narrow in our tests on five oxides.", "r²SCAN+rVV10 can choose the wrong magnetic order, or give one to a crystal that really has none."], "caution": "Some of these results are doubtful; see the notes after them.", "values": {"curie_temperature_K": null}, "structure": {"cell": {"a": 9.314, "b": 10.958, "c": 13.433, "alpha": 89.04, "beta": 87.91, "gamma": 67.26}, "sites": [["N", "2i", 0.0965, 0.3509, 0.3708], ["N", "2i", 0.0987, 0.3431, 0.873], ["N", "2i", 0.2202, 0.5711, 0.1138], ["N", "2i", 0.222, 0.5655, 0.6302], ["H", "2i", 0.0712, 0.0235, 0.1183], ["H", "2i", 0.0756, 0.0162, 0.6166], ["H", "2i", 0.107, 0.1523, 0.1159], ["H", "2i", 0.1127, 0.1439, 0.6179], ["H", "2i", 0.177, 0.744, 0.3805], ["H", "2i", 0.1865, 0.7641, 0.6302], ["H", "2i", 0.1884, 0.7316, 0.8762], ["H", "2i", 0.188, 0.7684, 0.112], ["H", "2i", 0.2109, 0.8734, 0.383], ["H", "2i", 0.2233, 0.8601, 0.874], ["H", "2i", 0.3095, 0.9789, 0.1895], ["H", "2i", 0.3116, 0.9657, 0.6874], ["H", "2i", 0.3198, 0.9721, 0.0399], ["H", "2i", 0.3265, 0.9678, 0.5354], ["H", "2i", 0.3763, 0.7037, 0.2874], ["H", "2i", 0.3881, 0.6959, 0.4729], ["H", "2i", 0.3935, 0.5844, 0.7008], ["H", "2i", 0.3978, 0.6757, 0.7878], ["H", "2i", 0.4023, 0.6887, 0.9714], ["H", "2i", 0.4033, 0.9601, 0.2849], ["H", "2i", 0.4062, 0.9492, 0.7821], ["H", "2i", 0.4197, 0.5712, 0.5404], ["H", "2i", 0.4238, 0.5775, 0.0501], ["H", "2i", 0.4413, 0.5657, 0.232], ["H", "2i", 0.4498, 0.9323, 0.9566], ["H", "2i", 0.4646, 0.9241, 0.4569], ["Eu", "2i", 0.3922, 0.2738, 0.3714], ["Eu", "2i", 0.396, 0.2646, 0.8721], ["C", "2i", 0.0079, 0.4792, 0.3716], ["C", "2i", 0.0113, 0.4717, 0.874], ["C", "2i", 0.0308, 0.2632, 0.3715], ["C", "2i", 0.0319, 0.2559, 0.8769], ["C", "2i", 0.0988, 0.5669, 0.3727], ["C", "2i", 0.1036, 0.5581, 0.8679], ["C", "2i", 0.1304, 0.6938, 0.6295], ["C", "2i", 0.1299, 0.6996, 0.1159], ["C", "2i", 0.1411, 0.1209, 0.3726], ["C", "2i", 0.1425, 0.1131, 0.8725], ["C", "2i", 0.1517, 0.4839, 0.1198], ["C", "2i", 0.1548, 0.4772, 0.6284], ["C", "2i", 0.2583, 0.3382, 0.1206], ["C", "2i", 0.26, 0.3316, 0.6232], ["O", "2i", 0.0274, 0.6894, 0.367], ["O", "2i", 0.0328, 0.6811, 0.8672], ["O", "2i", 0.0862, 0.0336, 0.3732], ["O", "2i", 0.0891, 0.025, 0.8712], ["O", "2i", 0.1552, 0.0562, 0.113], ["O", "2i", 0.1602, 0.048, 0.6119], ["O", "2i", 0.2443, 0.5079, 0.3793], ["O", "2i", 0.2497, 0.4985, 0.8633], ["O", "2i", 0.2615, 0.7761, 0.3869], ["O", "2i", 0.274, 0.7631, 0.8787], ["O", "2i", 0.2843, 0.1013, 0.3725], ["O", "2i", 0.285, 0.2822, 0.5379], ["O", "2i", 0.286, 0.0937, 0.8693], ["O", "2i", 0.2867, 0.2785, 0.0394], ["O", "2i", 0.31, 0.2891, 0.203], ["O", "2i", 0.3125, 0.2725, 0.702], ["O", "2i", 0.4064, 0.9057, 0.7197], ["O", "2i", 0.4077, 0.9221, 0.2196], ["O", "2i", 0.4227, 0.9055, 0.0209], ["O", "2i", 0.4302, 0.9007, 0.5202], ["O", "2i", 0.4386, 0.6552, 0.229], ["O", "2i", 0.4615, 0.6369, 0.5213], ["O", "2i", 0.4625, 0.6186, 0.7329], ["O", "2i", 0.4747, 0.633, 0.021]], "relaxed_in": "r²SCAN+rVV10", "starting_structure": "a measured one from the Crystallography Open Database"}, "ground_state": {"method": "r²SCAN+rVV10", "program": "dft", "energy_above_hull_meV_per_atom": 113, "magnetic_order": "ferromagnetic", "kind_of_order_is_decided_in_this_method": false}, "notes_on_the_results": {"notes": ["None of the figures below is given as a value, since its Eu has the moment of the trivalent ion, whose real orbital moment cancels its spin, so that the real crystal may lack the model's spins on Eu.", "In this calculation it is an insulator. Its spins are Eu2 6.00 and Eu1 6.00 μB, with what they induce around them. Its k-mesh is coarser than usual, since the response on the usual one is too large for what a run is given here, so the couplings are less well converged.", "The chief couplings in meV, each with the first atom's number of such neighbours: Eu2–Eu2 0.00 (1 at 6.35 Å); Eu2–Eu1 −0.01 (1 at 6.71 Å), −0.01 (1 at 6.73 Å).", "All of one atom's couplings add up to: Eu2 −0.02, Eu1 −0.02 meV. The model fades them out between 7 and 14 Å, and each sum is of the faded ones, though the chief couplings are given whole.", "Cooled in UppASD, the model ends in another collinear order, 0.02 meV per spin below this order. In that state the Eu2–Eu1 pairs at 6.71 Å that are parallel in this order have a mean cosine of −1.00, and the Eu2–Eu1 pairs at 6.73 Å that are parallel in this order have a mean cosine of −1.00.", "In a classical Monte Carlo (UppASD) the cooled state orders at 0.02 K, against 0.09 K in mean field. That state isn't the collinear order that was calculated. Couplings from small turns may not hold so far from the calculated order, so they suggest only that turning some spins would lower it. In one direction the order has next to no stiffness, so the Monte Carlo's figure depends much on the shape of the sample that was simulated, and isn't given as a value. The Curie–Weiss temperature is −0.07 K for these classical spins.", "In our tests this response put near neighbours' couplings up to about 4 meV too far in favour of the order that it started from. With couplings as weak as these, that can decide whether the order is stable, and raise its temperature and its magnons' energies and speeds.", "The remaining notes are on the crystal's structure and ground state.", "The crystal's relaxation began in space group P2_1/m with 70 atoms in the primitive cell, and didn't keep that symmetry.", "Its Eu has a moment of about 6 μB, which marks it as trivalent, or nearly so. The real trivalent ion has no moment in its ground state, since its orbital moment, which is left out here, cancels its spin. r²SCAN+rVV10 also puts its one empty majority-spin 4f level at or just above the Fermi level, which closes any real gap or makes it far too narrow.", "The magnetic order is undecided, since the lowest states are too close to rank with confidence."]}, "run_times": {"this_property": ["r²SCAN+U single point (140 atoms, 12 k-points, spin-polarised, light settings): 51 s on 16 vCPUs (AMD EPYC).", "r²SCAN+U single point with exchange couplings, out of memory (140 atoms, 18 k-points, spin-polarised): 10 s on 32 vCPUs (Intel Xeon).", "r²SCAN+U single point with exchange couplings (140 atoms, 8 k-points, spin-polarised): 36 min on 32 vCPUs (Intel Xeon).", "UppASD, classical Heisenberg Monte Carlo temperature scan with the model's ground state (4 spins and 30 couplings per cell, supercells of some thousands of spins): 36 s on 16 vCPUs (AMD EPYC).", "Together these used 20 vCPU-hours."]}}